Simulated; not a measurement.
{"formula": "CsBeScTe3", "space_group": "Cmcm", "property": "refractive index and optical absorption", "method": {"name": "r²SCAN+rVV10 by independent particles, moved to HSE06's gap, without excitons, local fields, phonons or spin–orbit coupling", "program": "dft", "known_error": "In our tests on 54 crystals with direct gaps over 1.2 eV, it missed the refractive index measured below the gap by 3% on average, while Abbe numbers were about a quarter too high, and absorption near the edge was often only half the measured."}, "notes": ["If p, d or f levels of Te form a band edge, spin–orbit coupling mixes them, which can brighten a weak or forbidden transition, though not one that parity forbids, and can shrink the spread between polarisations.", "The onsets share the error of HSE06's gap. In our tests on 150 semiconductors to which it gave 1 to 4 eV, HSE06 missed the measured gap by 0.3 eV on average, and was up to about 1 eV too narrow in ionic ones.", "The remaining notes are on the crystal's structure and ground state.", "Without spin–orbit coupling, a narrow gap in r²SCAN+rVV10 of a compound of Sb, Te, Hg or Tl can be too wide as well as too narrow.", "With spin–orbit coupling a gap in r²SCAN+rVV10 is usually too narrow, so it needn't be nearer the real one than the gap without."], "caution": "Some of these results are doubtful; see the notes after them.", "structure": {"cell": {"a": 4.149, "b": 16.803, "c": 11.096}, "sites": [["Cs", "4c", 0, 0.2588, 0.25], ["Be", "4c", 0, 0.5378, 0.25], ["Sc", "4a", 0, 0, 0], ["Te", "4c", 0, 0.9478, 0.25], ["Te", "8f", 0, 0.3847, 0.5621]], "relaxed_in": "r²SCAN+rVV10", "starting_structure": "a calculated one from the Open Quantum Materials Database"}, "values": {"refractive_index_at_long_wavelengths": 2.6, "electronic_permittivity": 6.77, "refractive_index_at_589_nm": 2.98, "refractive_index_at_589_nm_by_polarisation": {"along a": 3.11, "along b": 2.67, "along c": 3.16}, "birefringence_at_long_wavelengths": 0.267, "birefringence_at_589_nm": 0.49, "abbe_number": null, "onset_of_direct_absorption_at_1_per_μm_eV": 1.72, "onset_above_band_gap_eV": 0.08, "onset_of_direct_absorption_at_10_per_μm_eV": 2.37, "direct_absorption_at_589_nm_per_μm": 3.9, "efficiency_of_an_ideal_solar_cell_0.5_μm_thick_by_direct_absorption_percent": 26.8}, "ground_state": {"method": "r²SCAN+rVV10", "program": "dft", "energy_above_hull_meV_per_atom": 0, "magnetic_order": "none"}, "notes_on_the_results": {"notes": ["Every transition is moved up by 0.48 eV, which makes the least direct gap 1.69 eV, as in HSE06. The band gap in HSE06 is 1.63 eV, and without phonons nothing is absorbed between the two.", "The transition across r²SCAN+rVV10's least direct gap, at Γ, is weak: its Kane energy 2|p|²/m is 0.49 eV, as a mean over polarisations (1.5 along a, 0.00 along b and 0.00 along c). The first transition at that point whose mean Kane energy is 1 eV or more lies 0.69 eV higher.", "Some polarisation reaches 1 per μm at 1.69 eV, and at 2.36 eV all of them do, a spread of 0.66 eV. By axis, it is first reached at 1.69 eV along a, 2.36 eV along b and 2.13 eV along c.", "Up to 9 eV, the mean ε₂, smoothed by 0.1 eV, has peaks of 6.8 at 4.2 eV and 9.6 at 6.0 eV.", "Light of 589 nm lies above the direct gap, so the index there is the real part of a complex one, which we haven't tested and which can change fast with the wavelength. The mean index rises by 0.0660 from 656 to 486 nm, for an Abbe number of 30.1, which doesn't count, since the crystal absorbs at or near those wavelengths.", "Sunlight (AM1.5G) offers 24.5 mA/cm² above the band gap of 1.63 eV, of which a film 500 nm thick on a mirror, with no reflection at its front, absorbs 21.8 by direct transitions. With only the radiative loss of a perfect absorber with that gap, a film's efficiency would be 26.8%.", "Spin–orbit coupling, which is left out, narrows the least direct gap by 0.23 eV, and may move the onsets by as much. The absorption at 589 nm could then be much stronger."]}, "run_times": {"this_property": ["HSE06 single point with band energies (12 atoms, 60 k-points, bands at 3 k-points): 39 s on 32 vCPUs (Intel Xeon).", "r²SCAN+rVV10 single point with independent-particle optics (12 atoms, 81 k-points, 148 bands, k·p interpolation between the k-points): 55 s on 4 vCPUs (AMD EPYC).", "r²SCAN+rVV10 single point with independent-particle optics (12 atoms, 81 k-points, 1 k-point for the optics, 30 empty bands): 24 s on 4 vCPUs (AMD EPYC).", "Together these used 26 vCPU-minutes."]}}